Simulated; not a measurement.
{"formula": "Ga2Sn2S5", "space_group": "Pna2_1", "property": "the gap in a hybrid whose exact exchange follows the crystal's screening at every distance", "method": {"name": "a range-separated dielectric-dependent hybrid, starting from the crystal as relaxed in r²SCAN", "program": "dft", "run_in": "DD-RSH-CAM with spin–orbit coupling", "in_general": "DD-RSH-CAM (Chen et al., 2018, Phys. Rev. Materials 2, 073803) has full exact exchange at short range, and at long range a share 1/ε∞, by r²SCAN. Elements beyond Ni bring spin–orbit coupling, except beside some lanthanides. Zero-point motion is omitted. On 37 semiconductors without O or Cu, at measured cells, its mean error was 0.16 eV, and plain HSE06's 0.22. Many oxides' gaps are 0.5 to 1 eV too wide. The DFT code gives the permittivity, the screening and the levels. Our own scripts fit the range, and find the band edges, taking levels between the k-mesh's points from a like hybrid of shorter range."}, "notes": ["The DFT code calculated the crystal as relaxed in r²SCAN, with no atom moved, and made its orbitals self-consistent in the dielectric-dependent hybrid DD-RSH-CAM. Here its share of exact exchange falls from 100% at short range to 13.6% at long range, and the rest is PBE's. The share is half way down when two electrons are 0.39 Å apart."], "values": {"band_gap_by_DD-RSH-CAM_in_eV": 2.46, "excess_of_the_least_direct_gap_over_the_band_gap_by_DD-RSH-CAM_in_eV": 0.08, "electronic_permittivity_by_r²SCAN": 7.35, "inverse_range_of_the_screening_in_Å⁻¹": 1.21}, "structure": {"cell": {"a": 12.554, "b": 6.328, "c": 10.973}, "sites": [["Ga", "4a", 0.1815, 0.1546, 0], ["Ga", "4a", 0.2307, 0.6471, 0.1663], ["Sn", "4a", 0.0215, 0.4469, 0.5256], ["Sn", "4a", 0.0377, 0.0496, 0.297], ["S", "4a", 0.0059, 0.1438, 0.0588], ["S", "4a", 0.0597, 0.6469, 0.2416], ["S", "4a", 0.1736, 0.9802, 0.8157], ["S", "4a", 0.2131, 0.4904, 0.6424], ["S", "4a", 0.228, 0.4956, 0.9799]], "relaxed_in": "r²SCAN", "starting_structure": "a measured one from the Crystallography Open Database"}, "notes_on_the_results": {"notes": ["The share at long range is the inverse of the electronic permittivity, which by perturbation theory in r²SCAN is 7.35, the mean of the principal values 7.00, 7.16 and 7.88.", "The inverse range, μ = 1.21 Å⁻¹, is fitted to the screening, as calculated at 2002 wavevectors in the random-phase approximation on r²SCAN's bands.", "Band gap in DD-RSH-CAM, with spin–orbit coupling: 2.46 eV, indirect, from a point near k = (0, 0.16, 0) to a point near k = (0.5, 0.33, 0.04). The least direct gap is 2.54 eV, at a point near k = (0, 0.27, 0). Without the coupling the band gap is 2.51 eV. The change that the coupling makes was found on a coarser k-mesh. Here k is in the reciprocal axes of the conventional cell."]}, "run_times": {"this_calculation": ["r²SCAN DFPT permittivity and Born charges with their ground state (36 atoms, 24 k-points, further k-points of its own for the field's response): 4.3 min on 16 vCPUs (AMD EPYC).", "RPA@r²SCAN dielectric matrix at one q-point with its ground state (36 atoms, 2 k-points, 3,637 empty bands, 100 eV screening cutoff): 5.3 min on 16 vCPUs (AMD EPYC).", "DD-RSH-CAM single point (36 atoms, 8 k-points): 3.6 min on 32 vCPUs (AMD EPYC).", "DD-RSH-CAM single point (36 atoms, 4 k-points): 3.4 min on 16 vCPUs (Intel Xeon).", "DD-RSH-CAM's screened stand-in single point with band energies (36 atoms, 8 k-points, bands at 7 k-points): 4.5 min on 32 vCPUs (AMD EPYC).", "DD-RSH-CAM's screened stand-in single point with band energies (36 atoms, 4 k-points, bands at 10 k-points): 10 min on 16 vCPUs (AMD EPYC).", "r²SCAN+SOC single point with band energies (36 atoms, 8 k-points, with a search for the band edges over many further k-points): 57 s on 16 vCPUs (AMD EPYC).", "DD-RSH-CAM+SOC single point (36 atoms, 4 k-points): 21 min on 32 vCPUs (Intel Xeon).", "DD-RSH-CAM's screened stand-in+SOC single point with band energies (36 atoms, 4 k-points, bands at 4 k-points): 1.8 h on 16 vCPUs (AMD EPYC).", "Together these used 51 vCPU-hours."]}}